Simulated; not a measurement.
{"formula": "Sc3Zr2", "space_group": "R-3m", "property": "plasma frequency and Fermi velocity", "method": {"name": "r²SCAN", "program": "The DFT code and BoltzTraP2 26.3.1", "known_error": "In our tests on 28 metals, its plasma frequencies missed the measured ones by 13% in the median and were mostly too high, most of all in the magnets Fe and FeSn, at 1.7 and 2.6 times the measured."}, "notes": ["BoltzTraP2 interpolated the bands from 1740 irreducible k-points. The sums over the Fermi surface are at 300 K, without spin–orbit coupling. The plasma frequency is Drude's, unscreened. All electrons are taken to have one mean free path λ, which isn't calculated. Correlations that make electrons heavier are left out.", "These are the figures of the magnetic order that is given, and can change much with that order."], "caution": "The crystal's structure or ground state is in some doubt; see the notes after the results.", "structure": {"cell": {"a": 3.234, "c": 39.946}, "sites": [["Sc", "3a", 0, 0, 0], ["Sc", "6c", 0, 0, 0.2025], ["Zr", "6c", 0, 0, 0.4002]], "relaxed_in": "r²SCAN", "starting_structure": "a calculated one from the Alexandria database"}, "values": {"plasma_frequency_eV": 2.79, "rms_fermi_velocity_1e5_m_per_s": 2.34, "resistivity_times_mean_free_path_1e-16_ohm_m2": 16.2, "lowest_plasma_frequency_eV": 1.46, "highest_plasma_frequency_eV": 3.26, "resistivity_times_mean_free_path_along_best_axis_1e-16_ohm_m2": 12.4, "resistivity_times_mean_free_path_along_worst_axis_1e-16_ohm_m2": 42.1}, "ground_state": {"method": "r²SCAN", "program": "dft", "energy_above_hull_meV_per_atom": 78, "magnetic_order": "antiferromagnetic"}, "notes_on_the_results": {"notes": ["The plasma frequency is 3.26 eV in the ab plane and 1.46 along c, with a root mean square of 2.79. On their own k-mesh, these sums have 1.32 states per eV and atom at the Fermi level.", "The resistivity times λ is 12.4 × 10⁻¹⁶ Ω m² in the ab plane and 42.1 along c, with a harmonic mean of 16.2.", "The remaining notes are on the crystal's structure and ground state.", "Another structure of this formula, one built by analogy with a form of Sc₃Hf₂, in space group C2/c, lies 59 meV per atom below the crystal.", "DFT often gives a metal weak moments that the real one lacks, so this one's may not be real."]}, "run_times": {"this_property": ["r²SCAN single point with band energies, 11 runs (10 atoms, 512 k-points, spin-polarised): from 24 s (bands at 256 k-points) to 63 s (bands at 320 k-points) on 16 vCPUs, summing to 8.8 min.", "BoltzTraP2, band interpolation and Boltzmann transport, 5 runs (10 atoms, 30 bands): from 3 s (44 irreducible k-points) to 19 s (1,740 irreducible k-points) on 4 vCPUs (Intel Xeon), summing to 35 s.", "Together these used 2.4 vCPU-hours."]}}